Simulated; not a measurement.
{"material": "amorphous Ta₀.₈Sr₀.₂O₂.₂ on GaN", "family": "amorphous insulators on GaN and silicon carbide", "design": {"channel": "GaN", "host": "Ta", "guest": "Sr", "share": 0.2, "nitrogen": 0}, "what": "one periodic stack of amorphous Ta₀.₈Sr₀.₂O₂.₂ and GaN(0001), with two interfaces", "formula": "Ga120Sr6Ta24H18N120O75", "method": "Quenched from the melt with the learned potential PET-MAD, and partly relaxed in r²SCAN with the channel's inner planes held. The barriers use this stack's line-up, HSE06 edges for the channel, and dielectric-dependent PBE0 edges for the vibrating glass. The channel is two mirrored halves, whose backs are capped with hydrogen and face each other across a gap.", "check_against_measurements": {"summary": "Barriers for holes were compared with 18 photoemission values from three groups, mostly of simple oxides on GaN. A change of insulator within one group's values was 0.63 eV off, against 1.03 eV for predicting no change, but among the metal oxides alone it was hardly better than predicting no change. Barriers for electrons failed the same check (1.6 eV off, no better than no change), and oxynitrides, the interface's own dipole and the other properties are unchecked.", "properties": {"barrier for holes": {"bar": "missed, with an error in a change of 0.63 eV, where 0.5 was allowed and predicting no change gives 1.03", "least_change_taken_as_resolved": "0.65 eV"}}, "failed": {"barrier for electrons": "an error in a change of 1.63 eV, against a bar of 0.50 and 1.60 for predicting no change"}}, "known_limit": "Against 12 measured cases on GaN and SiC, ten of this method's conduction edges were within about 0.8 eV, as often high as low. MgO's was about 3 eV too low, and that of an oxide of Al and Ti 1.5 eV too high. So a change in the barrier for electrons between insulators was no better than predicting none.", "caveats": ["By our own rule, a cell is partly crystallised if its cations' strongest Bragg peak is over half a perfect crystal's. Glassy ones have 0.15 to 0.4 of it, and some lie between.", "The hybrid's gaps of these glasses can miss those of real films by about 2 eV either way. Silica's is 9.9 eV against a measured 8.9 (Afanas'ev and Stesmans, 2000), and MgO's barriers on GaN are 2.3 eV for holes and 0.1 for electrons, against a measured 1.2 and 2.8 (Supardan and colleagues, 2019)."], "against_photoemission": "This very pair wasn't compared. In the check's Ta₂O₅ on GaN, the insulator's conduction edge over the channel's valence edge is 0.78 eV above one group's measured value, and the barrier for holes is 0.44 eV above one group's measured value. This design may miss by another amount.", "quench_ps": 13.8, "partly_crystallised": false, "strongest_bragg_peak_of_the_cations": 0.41, "barriers_ev": {"electrons": 1.752, "holes": 0.994}, "r2scan_gap_at_one_k_point_ev": 2.411, "largest_force_left_ev_angstrom": 0.073, "structure_from_learned_potential": {"lattice_angstrom": [[9.567, 5.524, 0.0], [-9.567, 5.524, 0.0], [0.0, 0.0, 46.166]], "sites_fractional": [["Ga", 0.0051, 0.507, 0.6091], ["Ga", 0.1662, 0.8374, 0.6056], ["Ga", 0.9968, 0.0026, 0.6062], ["Ga", 0.1662, 0.3391, 0.6079], ["Ga", 0.3349, 0.672, 0.6075], ["Ga", 0.3296, 0.1713, 0.6072], ["Ga", 0.4958, 0.5016, 0.6077], ["Ga", 0.6676, 0.8409, 0.6086], ["Ga", 0.5029, 0.0078, 0.6072], ["Ga", 0.667, 0.3408, 0.6077], ["Ga", 0.8317, 0.6708, 0.6077], ["Ga", 0.8352, 0.1731, 0.6064], ["N", 0.1691, 0.6725, 0.5935], ["N", 0.3355, 0.0067, 0.594], ["N", 0.163, 0.1706, 0.5935], ["N", 0.3329, 0.5045, 0.5934], ["N", 0.5015, 0.839, 0.5943], ["N", 0.4972, 0.3356, 0.5937], ["N", 0.663, 0.6704, 0.5947], ["N", 0.8319, 0.0038, 0.5931], ["N", 0.6684, 0.1755, 0.5935], ["N", 0.8378, 0.5066, 0.5947], ["N", 0.9971, 0.835, 0.593], ["N", 0.0015, 0.3399, 0.594], ["Ga", 0.1668, 0.6668, 0.5514], ["Ga", 0.3341, 0.0013, 0.5515], ["Ga", 0.1662, 0.1674, 0.5514], ["Ga", 0.3334, 0.5004, 0.5515], ["Ga", 0.5004, 0.8338, 0.5518], ["Ga", 0.4997, 0.3335, 0.5515], ["Ga", 0.6659, 0.6672, 0.552], ["Ga", 0.8329, 0.0001, 0.5512], ["Ga", 0.667, 0.1681, 0.5514], ["Ga", 0.8346, 0.501, 0.552], ["Ga", 0.9991, 0.8331, 0.5511], ["Ga", 0.0006, 0.3345, 0.5517], ["N", 0.0, 0.5, 0.5376], ["N", 0.1667, 0.8333, 0.5376], ["N", 0.0, 0.0, 0.5376], ["N", 0.1667, 0.3333, 0.5376], ["N", 0.3333, 0.6667, 0.5376], ["N", 0.3333, 0.1667, 0.5376], ["N", 0.5, 0.5, 0.5376], ["N", 0.6667, 0.8333, 0.5376], ["N", 0.5, 0.0, 0.5376], ["N", 0.6667, 0.3333, 0.5376], ["N", 0.8333, 0.6667, 0.5376], ["N", 0.8333, 0.1667, 0.5376], ["Ga", 0.0, 0.5, 0.4952], ["Ga", 0.1667, 0.8333, 0.4952], ["Ga", 0.0, 0.0, 0.4952], ["Ga", 0.1667, 0.3333, 0.4952], ["Ga", 0.3333, 0.6667, 0.4952], ["Ga", 0.3333, 0.1667, 0.4952], ["Ga", 0.5, 0.5, 0.4952], ["Ga", 0.6667, 0.8333, 0.4952], ["Ga", 0.5, 0.0, 0.4952], ["Ga", 0.6667, 0.3333, 0.4952], ["Ga", 0.8333, 0.6667, 0.4952], ["Ga", 0.8333, 0.1667, 0.4952], ["N", 0.1667, 0.6667, 0.4814], ["N", 0.3333, 1.0, 0.4814], ["N", 0.1667, 0.1667, 0.4814], ["N", 0.3333, 0.5, 0.4814], ["N", 0.5, 0.8333, 0.4814], ["N", 0.5, 0.3333, 0.4814], ["N", 0.6667, 0.6667, 0.4814], ["N", 0.8333, 1.0, 0.4814], ["N", 0.6667, 0.1667, 0.4814], ["N", 0.8333, 0.5, 0.4814], ["N", 0.0, 0.8333, 0.4814], ["N", 1.0, 0.3333, 0.4814], ["Ga", 0.1667, 0.6667, 0.439], ["Ga", 0.3333, 1.0, 0.439], ["Ga", 0.1667, 0.1667, 0.439], ["Ga", 0.3333, 0.5, 0.439], ["Ga", 0.5, 0.8333, 0.439], ["Ga", 0.5, 0.3333, 0.439], ["Ga", 0.6667, 0.6667, 0.439], ["Ga", 0.8333, 1.0, 0.439], ["Ga", 0.6667, 0.1667, 0.439], ["Ga", 0.8333, 0.5, 0.439], ["Ga", 0.0, 0.8333, 0.439], ["Ga", 1.0, 0.3333, 0.439], ["N", 0.0, 0.5, 0.4251], ["N", 0.1667, 0.8333, 0.4251], ["N", 0.0, 0.0, 0.4251], ["N", 0.1667, 0.3333, 0.4251], ["N", 0.3333, 0.6667, 0.4251], ["N", 0.3333, 0.1667, 0.4251], ["N", 0.5, 0.5, 0.4251], ["N", 0.6667, 0.8333, 0.4251], ["N", 0.5, 0.0, 0.4251], ["N", 0.6667, 0.3333, 0.4251], ["N", 0.8333, 0.6667, 0.4251], ["N", 0.8333, 0.1667, 0.4251], ["Ga", 0.0, 0.5, 0.3827], ["Ga", 0.1667, 0.8333, 0.3827], ["Ga", 0.0, 0.0, 0.3827], ["Ga", 0.1667, 0.3333, 0.3827], ["Ga", 0.3333, 0.6667, 0.3827], ["Ga", 0.3333, 0.1667, 0.3827], ["Ga", 0.5, 0.5, 0.3827], ["Ga", 0.6667, 0.8333, 0.3827], ["Ga", 0.5, 0.0, 0.3827], ["Ga", 0.6667, 0.3333, 0.3827], ["Ga", 0.8333, 0.6667, 0.3827], ["Ga", 0.8333, 0.1667, 0.3827], ["N", 0.1667, 0.6667, 0.3689], ["N", 0.3333, 1.0, 0.3689], ["N", 0.1667, 0.1667, 0.3689], ["N", 0.3333, 0.5, 0.3689], ["N", 0.5, 0.8333, 0.3689], ["N", 0.5, 0.3333, 0.3689], ["N", 0.6667, 0.6667, 0.3689], ["N", 0.8333, 1.0, 0.3689], ["N", 0.6667, 0.1667, 0.3689], ["N", 0.8333, 0.5, 0.3689], ["N", 0.0, 0.8333, 0.3689], ["N", 1.0, 0.3333, 0.3689], ["H", 0.3333, 1.0, 0.3468], ["H", 0.1667, 0.1667, 0.3468], ["H", 0.3333, 0.5, 0.3468], ["H", 0.5, 0.8333, 0.3468], ["H", 0.6667, 0.6667, 0.3468], ["H", 0.6667, 0.1667, 0.3468], ["H", 0.8333, 0.5, 0.3468], ["H", 0.0, 0.8333, 0.3468], ["H", 1.0, 0.3333, 0.3468], ["Ga", 0.9952, 0.4973, 0.9988], ["Ga", 0.1649, 0.8328, 0.0006], ["Ga", 0.9987, 0.9981, 0.0004], ["Ga", 0.1676, 0.3336, 0.9981], ["Ga", 0.3339, 0.6642, 0.9989], ["Ga", 0.3328, 0.1676, 0.0013], ["Ga", 0.5012, 0.4994, 0.0015], ["Ga", 0.666, 0.83, 0.0007], ["Ga", 0.4959, 0.9983, 0.0015], ["Ga", 0.6642, 0.3319, 0.0016], ["Ga", 0.8341, 0.6673, 0.0004], ["Ga", 0.8305, 0.1641, 0.9999], ["N", 0.1653, 0.6642, 0.0124], ["N", 0.3302, 0.9991, 0.0145], ["N", 0.1645, 0.1669, 0.0133], ["N", 0.3328, 0.4981, 0.014], ["N", 0.4988, 0.8321, 0.0135], ["N", 0.4986, 0.3328, 0.0153], ["N", 0.6673, 0.6646, 0.0149], ["N", 0.8319, 0.9985, 0.0137], ["N", 0.6645, 0.1643, 0.0144], ["N", 0.8318, 0.4996, 0.0141], ["N", 0.9997, 0.8321, 0.0146], ["N", 0.9994, 0.332, 0.0125], ["Ga", 0.1665, 0.666, 0.0555], ["Ga", 0.3328, 1.0, 0.0566], ["Ga", 0.1663, 0.1672, 0.0559], ["Ga", 0.333, 0.4995, 0.056], ["Ga", 0.4997, 0.8327, 0.0561], ["Ga", 0.5, 0.3335, 0.0569], ["Ga", 0.667, 0.6662, 0.0567], ["Ga", 0.8333, 0.9999, 0.0561], ["Ga", 0.6667, 0.1665, 0.0565], ["Ga", 0.8335, 0.5003, 0.0562], ["Ga", 0.9999, 0.8331, 0.0565], ["Ga", 0.0004, 0.3334, 0.0554], ["N", 0.0, 0.5, 0.0701], ["N", 0.1667, 0.8333, 0.0701], ["N", 0.0, 0.0, 0.0701], ["N", 0.1667, 0.3333, 0.0701], ["N", 0.3333, 0.6667, 0.0701], ["N", 0.3333, 0.1667, 0.0701], ["N", 0.5, 0.5, 0.0701], ["N", 0.6667, 0.8333, 0.0701], ["N", 0.5, 0.0, 0.0701], ["N", 0.6667, 0.3333, 0.0701], ["N", 0.8333, 0.6667, 0.0701], ["N", 0.8333, 0.1667, 0.0701], ["Ga", 0.0, 0.5, 0.1125], ["Ga", 0.1667, 0.8333, 0.1125], ["Ga", 0.0, 0.0, 0.1125], ["Ga", 0.1667, 0.3333, 0.1125], ["Ga", 0.3333, 0.6667, 0.1125], ["Ga", 0.3333, 0.1667, 0.1125], ["Ga", 0.5, 0.5, 0.1125], ["Ga", 0.6667, 0.8333, 0.1125], ["Ga", 0.5, 0.0, 0.1125], ["Ga", 0.6667, 0.3333, 0.1125], ["Ga", 0.8333, 0.6667, 0.1125], ["Ga", 0.8333, 0.1667, 0.1125], ["N", 0.1667, 0.6667, 0.1264], ["N", 0.3333, 1.0, 0.1264], ["N", 0.1667, 0.1667, 0.1264], ["N", 0.3333, 0.5, 0.1264], ["N", 0.5, 0.8333, 0.1264], ["N", 0.5, 0.3333, 0.1264], ["N", 0.6667, 0.6667, 0.1264], ["N", 0.8333, 1.0, 0.1264], ["N", 0.6667, 0.1667, 0.1264], ["N", 0.8333, 0.5, 0.1264], ["N", 0.0, 0.8333, 0.1264], ["N", 1.0, 0.3333, 0.1264], ["Ga", 0.1667, 0.6667, 0.1688], ["Ga", 0.3333, 1.0, 0.1688], ["Ga", 0.1667, 0.1667, 0.1688], ["Ga", 0.3333, 0.5, 0.1688], ["Ga", 0.5, 0.8333, 0.1688], ["Ga", 0.5, 0.3333, 0.1688], ["Ga", 0.6667, 0.6667, 0.1688], ["Ga", 0.8333, 1.0, 0.1688], ["Ga", 0.6667, 0.1667, 0.1688], ["Ga", 0.8333, 0.5, 0.1688], ["Ga", 0.0, 0.8333, 0.1688], ["Ga", 1.0, 0.3333, 0.1688], ["N", 0.0, 0.5, 0.1826], ["N", 0.1667, 0.8333, 0.1826], ["N", 0.0, 0.0, 0.1826], ["N", 0.1667, 0.3333, 0.1826], ["N", 0.3333, 0.6667, 0.1826], ["N", 0.3333, 0.1667, 0.1826], ["N", 0.5, 0.5, 0.1826], ["N", 0.6667, 0.8333, 0.1826], ["N", 0.5, 0.0, 0.1826], ["N", 0.6667, 0.3333, 0.1826], ["N", 0.8333, 0.6667, 0.1826], ["N", 0.8333, 0.1667, 0.1826], ["Ga", 0.0, 0.5, 0.225], ["Ga", 0.1667, 0.8333, 0.225], ["Ga", 0.0, 0.0, 0.225], ["Ga", 0.1667, 0.3333, 0.225], ["Ga", 0.3333, 0.6667, 0.225], ["Ga", 0.3333, 0.1667, 0.225], ["Ga", 0.5, 0.5, 0.225], ["Ga", 0.6667, 0.8333, 0.225], ["Ga", 0.5, 0.0, 0.225], ["Ga", 0.6667, 0.3333, 0.225], ["Ga", 0.8333, 0.6667, 0.225], ["Ga", 0.8333, 0.1667, 0.225], ["N", 0.1667, 0.6667, 0.2389], ["N", 0.3333, 1.0, 0.2389], ["N", 0.1667, 0.1667, 0.2389], ["N", 0.3333, 0.5, 0.2389], ["N", 0.5, 0.8333, 0.2389], ["N", 0.5, 0.3333, 0.2389], ["N", 0.6667, 0.6667, 0.2389], ["N", 0.8333, 1.0, 0.2389], ["N", 0.6667, 0.1667, 0.2389], ["N", 0.8333, 0.5, 0.2389], ["N", 0.0, 0.8333, 0.2389], ["N", 1.0, 0.3333, 0.2389], ["H", 0.3333, 1.0, 0.261], ["H", 0.1667, 0.1667, 0.261], ["H", 0.3333, 0.5, 0.261], ["H", 0.5, 0.8333, 0.261], ["H", 0.6667, 0.6667, 0.261], ["H", 0.6667, 0.1667, 0.261], ["H", 0.8333, 0.5, 0.261], ["H", 0.0, 0.8333, 0.261], ["H", 1.0, 0.3333, 0.261], ["O", 0.2838, 0.9797, 0.6944], ["O", 0.8454, 0.6803, 0.9599], ["O", 0.9921, 0.8791, 0.6935], ["Ta", 0.3788, 0.8994, 0.7191], ["O", 0.3729, 0.1836, 0.8603], ["O", 0.074, 0.601, 0.7733], ["Sr", 0.1408, 0.6604, 0.8746], ["O", 0.4541, 0.819, 0.8145], ["O", 0.9013, 0.8485, 0.8366], ["Ta", 0.8668, 0.4924, 0.9268], ["O", 0.2108, 0.8825, 0.8495], ["Ta", 0.8437, 0.3671, 0.7168], ["O", 0.5375, 0.0247, 0.6465], ["O", 0.1707, 0.9747, 0.9138], ["Ta", 0.9189, 0.0442, 0.8453], ["O", 0.9395, 0.0734, 0.8048], ["O", 0.4045, 0.8508, 0.7566], ["O", 0.1877, 0.3644, 0.6478], ["O", 0.2098, 0.9369, 0.7474], ["Ta", 0.8563, 0.0553, 0.7381], ["O", 0.2885, 0.1718, 0.6473], ["O", 0.6895, 0.6789, 0.6937], ["O", 0.7544, 0.2882, 0.9156], ["O", 0.9696, 0.4671, 0.8991], ["O", 0.9718, 0.2414, 0.8557], ["O", 0.7976, 0.5652, 0.8075], ["Ta", 0.7449, 0.6933, 0.8227], ["O", 0.9609, 0.4825, 0.9595], ["Ta", 0.0724, 0.3832, 0.8268], ["O", 0.6442, 0.9996, 0.9103], ["O", 0.3321, 0.8398, 0.9078], ["O", 0.4207, 0.6214, 0.7682], ["O", 0.7257, 0.2009, 0.6957], ["O", 0.215, 0.1717, 0.6986], ["O", 0.4648, 0.114, 0.7313], ["O", 0.0284, 0.4636, 0.705], ["Ta", 0.1352, 0.1654, 0.7905], ["O", 0.3408, 0.6419, 0.9598], ["Ta", 0.8225, 0.8351, 0.6738], ["Ta", 0.9059, 0.4844, 0.7911], ["O", 0.7995, 0.6779, 0.6476], ["O", 0.0147, 0.0634, 0.7533], ["O", 0.5363, 0.9274, 0.7008], ["O", 0.1691, 0.8502, 0.9601], ["O", 0.9997, 0.9771, 0.9611], ["O", 0.1858, 0.2277, 0.8303], ["O", 0.2887, 0.227, 0.762], ["O", 0.6927, 0.9515, 0.758], ["O", 0.6056, 0.619, 0.8495], ["O", 0.8285, 0.8154, 0.9142], ["Ta", 0.1916, 0.563, 0.6738], ["O", 0.801, 0.1444, 0.9604], ["O", 0.9057, 0.2391, 0.7378], ["O", 0.2361, 0.5084, 0.8445], ["Ta", 0.497, 0.3139, 0.9361], ["O", 0.9871, 0.9794, 0.6462], ["Sr", 0.5209, 0.8132, 0.873], ["Ta", 0.6716, 0.6728, 0.9347], ["O", 0.8156, 0.9906, 0.6982], ["O", 0.2547, 0.7151, 0.702], ["O", 0.516, 0.6409, 0.9126], ["O", 0.0239, 0.5312, 0.8289], ["O", 0.6641, 0.3826, 0.646], ["O", 0.0555, 0.0479, 0.8723], ["O", 0.1833, 0.0288, 0.806], ["Ta", 0.329, 0.4996, 0.9355], ["O", 0.6942, 0.8771, 0.6497], ["O", 0.1835, 0.3497, 0.9579], ["O", 0.8083, 0.4115, 0.754], ["O", 0.4786, 0.478, 0.6481], ["O", 0.6473, 0.3189, 0.962], ["Ta", 0.6823, 0.0473, 0.67], ["O", 0.5101, 0.4935, 0.9606], ["O", 0.9825, 0.687, 0.9142], ["O", 0.8299, 0.1648, 0.6459], ["Sr", 0.1985, 0.4944, 0.7468], ["O", 0.1633, 0.8654, 0.6447], ["Ta", 0.6528, 0.1227, 0.9361], ["Ta", 0.3184, 0.3444, 0.6738], ["O", 0.0457, 0.5275, 0.6482], ["O", 0.4775, 0.1446, 0.9176], ["Sr", 0.9923, 0.2687, 0.9116], ["Ta", 0.1541, 0.9913, 0.669], ["Ta", 0.3203, 0.9598, 0.9317], ["O", 0.3563, 0.1867, 0.9617], ["O", 0.1409, 0.3468, 0.7896], ["Ta", 0.2973, 0.1115, 0.7324], ["O", 0.2774, 0.4658, 0.6961], ["O", 0.6771, 0.7604, 0.7944], ["O", 0.4862, 0.3793, 0.6954], ["O", 0.677, 0.4937, 0.9201], ["Sr", 0.2332, 0.8325, 0.7963], ["Ta", 0.9982, 0.8518, 0.9334], ["Ta", 0.2053, 0.0476, 0.849], ["O", 0.8926, 0.3167, 0.8005], ["Sr", 0.3799, 0.4107, 0.8624], ["O", 0.7797, 0.4799, 0.6985], ["Ta", 0.6538, 0.4984, 0.6742], ["Ta", 0.5278, 0.7965, 0.7807], ["O", 0.4774, 0.9972, 0.9609], ["O", 0.6616, 0.7885, 0.9622], ["O", 0.3325, 0.6669, 0.6474], ["O", 0.7408, 0.9603, 0.8559], ["O", 0.3791, 0.3577, 0.9149], ["O", 0.2259, 0.4887, 0.9043]]}, "structure_after_r2scan": {"lattice_angstrom": [[9.567, 5.524, 0.0], [-9.567, 5.524, 0.0], [0.0, 0.0, 46.166]], "sites_fractional": [["Ga", 0.0047, 0.5046, 0.6089], ["Ga", 0.1667, 0.8358, 0.6056], ["Ga", 0.9974, 0.0007, 0.6067], ["Ga", 0.167, 0.3379, 0.6086], ["Ga", 0.335, 0.6701, 0.6076], ["Ga", 0.33, 0.1692, 0.6074], ["Ga", 0.4962, 0.4995, 0.6082], ["Ga", 0.6681, 0.8389, 0.6088], ["Ga", 0.5038, 0.0064, 0.6074], ["Ga", 0.6676, 0.3387, 0.6075], ["Ga", 0.8321, 0.669, 0.6077], ["Ga", 0.8358, 0.1708, 0.6067], ["N", 0.1692, 0.6707, 0.5936], ["N", 0.3362, 0.0054, 0.5941], ["N", 0.1635, 0.1696, 0.5939], ["N", 0.3334, 0.5026, 0.5937], ["N", 0.5019, 0.8374, 0.5945], ["N", 0.4975, 0.334, 0.5938], ["N", 0.6632, 0.6686, 0.5948], ["N", 0.8326, 0.0018, 0.5932], ["N", 0.6696, 0.1738, 0.5935], ["N", 0.8381, 0.5052, 0.5945], ["N", 0.9977, 0.8337, 0.5931], ["N", 0.0022, 0.3378, 0.5941], ["Ga", 0.1669, 0.6666, 0.5515], ["Ga", 0.3343, 0.0013, 0.5515], ["Ga", 0.1661, 0.1675, 0.5516], ["Ga", 0.3334, 0.5001, 0.5517], ["Ga", 0.5005, 0.8336, 0.5519], ["Ga", 0.4996, 0.3334, 0.5516], ["Ga", 0.6658, 0.667, 0.5521], ["Ga", 0.833, 1.0, 0.5513], ["Ga", 0.6672, 0.1679, 0.5515], ["Ga", 0.8347, 0.501, 0.552], ["Ga", 0.9992, 0.833, 0.5512], ["Ga", 0.0008, 0.3342, 0.5518], ["N", 0.0, 0.5, 0.5376], ["N", 0.1667, 0.8333, 0.5376], ["N", 0.0, 0.0, 0.5376], ["N", 0.1667, 0.3333, 0.5376], ["N", 0.3333, 0.6667, 0.5376], ["N", 0.3333, 0.1667, 0.5376], ["N", 0.5, 0.5, 0.5376], ["N", 0.6667, 0.8333, 0.5376], ["N", 0.5, 0.0, 0.5376], ["N", 0.6667, 0.3333, 0.5376], ["N", 0.8333, 0.6667, 0.5376], ["N", 0.8333, 0.1667, 0.5376], ["Ga", 0.0, 0.5, 0.4952], ["Ga", 0.1667, 0.8333, 0.4952], ["Ga", 0.0, 0.0, 0.4952], ["Ga", 0.1667, 0.3333, 0.4952], ["Ga", 0.3333, 0.6667, 0.4952], ["Ga", 0.3333, 0.1667, 0.4952], ["Ga", 0.5, 0.5, 0.4952], ["Ga", 0.6667, 0.8333, 0.4952], ["Ga", 0.5, 0.0, 0.4952], ["Ga", 0.6667, 0.3333, 0.4952], ["Ga", 0.8333, 0.6667, 0.4952], ["Ga", 0.8333, 0.1667, 0.4952], ["N", 0.1667, 0.6667, 0.4814], ["N", 0.3333, 1.0, 0.4814], ["N", 0.1667, 0.1667, 0.4814], ["N", 0.3333, 0.5, 0.4814], ["N", 0.5, 0.8333, 0.4814], ["N", 0.5, 0.3333, 0.4814], ["N", 0.6667, 0.6667, 0.4814], ["N", 0.8333, 1.0, 0.4814], ["N", 0.6667, 0.1667, 0.4814], ["N", 0.8333, 0.5, 0.4814], ["N", 0.0, 0.8333, 0.4814], ["N", 1.0, 0.3333, 0.4814], ["Ga", 0.1667, 0.6667, 0.439], ["Ga", 0.3333, 1.0, 0.439], ["Ga", 0.1667, 0.1667, 0.439], ["Ga", 0.3333, 0.5, 0.439], ["Ga", 0.5, 0.8333, 0.439], ["Ga", 0.5, 0.3333, 0.439], ["Ga", 0.6667, 0.6667, 0.439], ["Ga", 0.8333, 1.0, 0.439], ["Ga", 0.6667, 0.1667, 0.439], ["Ga", 0.8333, 0.5, 0.439], ["Ga", 0.0, 0.8333, 0.439], ["Ga", 1.0, 0.3333, 0.439], ["N", 0.0, 0.5, 0.4251], ["N", 0.1667, 0.8333, 0.4251], ["N", 0.0, 0.0, 0.4251], ["N", 0.1667, 0.3333, 0.4251], ["N", 0.3333, 0.6667, 0.4251], ["N", 0.3333, 0.1667, 0.4251], ["N", 0.5, 0.5, 0.4251], ["N", 0.6667, 0.8333, 0.4251], ["N", 0.5, 0.0, 0.4251], ["N", 0.6667, 0.3333, 0.4251], ["N", 0.8333, 0.6667, 0.4251], ["N", 0.8333, 0.1667, 0.4251], ["Ga", 0.0, 0.5, 0.3827], ["Ga", 0.1667, 0.8333, 0.3827], ["Ga", 0.0, 0.0, 0.3827], ["Ga", 0.1667, 0.3333, 0.3827], ["Ga", 0.3333, 0.6667, 0.3827], ["Ga", 0.3333, 0.1667, 0.3827], ["Ga", 0.5, 0.5, 0.3827], ["Ga", 0.6667, 0.8333, 0.3827], ["Ga", 0.5, 0.0, 0.3827], ["Ga", 0.6667, 0.3333, 0.3827], ["Ga", 0.8333, 0.6667, 0.3827], ["Ga", 0.8333, 0.1667, 0.3827], ["N", 0.1667, 0.6667, 0.3689], ["N", 0.3333, 1.0, 0.3689], ["N", 0.1667, 0.1667, 0.3689], ["N", 0.3333, 0.5, 0.3689], ["N", 0.5, 0.8333, 0.3689], ["N", 0.5, 0.3333, 0.3689], ["N", 0.6667, 0.6667, 0.3689], ["N", 0.8333, 1.0, 0.3689], ["N", 0.6667, 0.1667, 0.3689], ["N", 0.8333, 0.5, 0.3689], ["N", 0.0, 0.8333, 0.3689], ["N", 1.0, 0.3333, 0.3689], ["H", 0.3333, 1.0, 0.3468], ["H", 0.1667, 0.1667, 0.3468], ["H", 0.3333, 0.5, 0.3468], ["H", 0.5, 0.8333, 0.3468], ["H", 0.6667, 0.6667, 0.3468], ["H", 0.6667, 0.1667, 0.3468], ["H", 0.8333, 0.5, 0.3468], ["H", 0.0, 0.8333, 0.3468], ["H", 1.0, 0.3333, 0.3468], ["Ga", 0.9963, 0.4956, 0.999], ["Ga", 0.1659, 0.8312, 0.0002], ["Ga", 0.9994, 0.9961, 0.9998], ["Ga", 0.1685, 0.3316, 0.9982], ["Ga", 0.3347, 0.662, 0.9986], ["Ga", 0.3338, 0.1659, 0.001], ["Ga", 0.5022, 0.4974, 0.0014], ["Ga", 0.6667, 0.828, 0.0004], ["Ga", 0.4968, 0.9964, 0.0012], ["Ga", 0.6657, 0.3303, 0.0014], ["Ga", 0.8347, 0.6655, 0.0005], ["Ga", 0.8311, 0.1621, 0.9999], ["N", 0.1666, 0.663, 0.0123], ["N", 0.3313, 0.9974, 0.0143], ["N", 0.1654, 0.1648, 0.0132], ["N", 0.3339, 0.4964, 0.0139], ["N", 0.4995, 0.8302, 0.0133], ["N", 0.4998, 0.331, 0.0151], ["N", 0.668, 0.6631, 0.0149], ["N", 0.833, 0.9965, 0.0136], ["N", 0.665, 0.1625, 0.0143], ["N", 0.8327, 0.4981, 0.0142], ["N", 0.001, 0.8308, 0.0144], ["N", 0.0001, 0.3301, 0.0125], ["Ga", 0.1667, 0.666, 0.0554], ["Ga", 0.3329, 0.9998, 0.0564], ["Ga", 0.1664, 0.1669, 0.0557], ["Ga", 0.3331, 0.4993, 0.056], ["Ga", 0.4998, 0.8325, 0.0559], ["Ga", 0.5001, 0.3333, 0.0567], ["Ga", 0.6671, 0.6661, 0.0566], ["Ga", 0.8334, 0.9996, 0.0559], ["Ga", 0.6666, 0.1662, 0.0564], ["Ga", 0.8334, 0.5002, 0.0562], ["Ga", 0.0001, 0.8331, 0.0563], ["Ga", 0.0004, 0.333, 0.0554], ["N", 0.0, 0.5, 0.0701], ["N", 0.1667, 0.8333, 0.0701], ["N", 0.0, 0.0, 0.0701], ["N", 0.1667, 0.3333, 0.0701], ["N", 0.3333, 0.6667, 0.0701], ["N", 0.3333, 0.1667, 0.0701], ["N", 0.5, 0.5, 0.0701], ["N", 0.6667, 0.8333, 0.0701], ["N", 0.5, 0.0, 0.0701], ["N", 0.6667, 0.3333, 0.0701], ["N", 0.8333, 0.6667, 0.0701], ["N", 0.8333, 0.1667, 0.0701], ["Ga", 0.0, 0.5, 0.1125], ["Ga", 0.1667, 0.8333, 0.1125], ["Ga", 0.0, 0.0, 0.1125], ["Ga", 0.1667, 0.3333, 0.1125], ["Ga", 0.3333, 0.6667, 0.1125], ["Ga", 0.3333, 0.1667, 0.1125], ["Ga", 0.5, 0.5, 0.1125], ["Ga", 0.6667, 0.8333, 0.1125], ["Ga", 0.5, 0.0, 0.1125], ["Ga", 0.6667, 0.3333, 0.1125], ["Ga", 0.8333, 0.6667, 0.1125], ["Ga", 0.8333, 0.1667, 0.1125], ["N", 0.1667, 0.6667, 0.1264], ["N", 0.3333, 1.0, 0.1264], ["N", 0.1667, 0.1667, 0.1264], ["N", 0.3333, 0.5, 0.1264], ["N", 0.5, 0.8333, 0.1264], ["N", 0.5, 0.3333, 0.1264], ["N", 0.6667, 0.6667, 0.1264], ["N", 0.8333, 1.0, 0.1264], ["N", 0.6667, 0.1667, 0.1264], ["N", 0.8333, 0.5, 0.1264], ["N", 0.0, 0.8333, 0.1264], ["N", 1.0, 0.3333, 0.1264], ["Ga", 0.1667, 0.6667, 0.1688], ["Ga", 0.3333, 1.0, 0.1688], ["Ga", 0.1667, 0.1667, 0.1688], ["Ga", 0.3333, 0.5, 0.1688], ["Ga", 0.5, 0.8333, 0.1688], ["Ga", 0.5, 0.3333, 0.1688], ["Ga", 0.6667, 0.6667, 0.1688], ["Ga", 0.8333, 1.0, 0.1688], ["Ga", 0.6667, 0.1667, 0.1688], ["Ga", 0.8333, 0.5, 0.1688], ["Ga", 0.0, 0.8333, 0.1688], ["Ga", 1.0, 0.3333, 0.1688], ["N", 0.0, 0.5, 0.1826], ["N", 0.1667, 0.8333, 0.1826], ["N", 0.0, 0.0, 0.1826], ["N", 0.1667, 0.3333, 0.1826], ["N", 0.3333, 0.6667, 0.1826], ["N", 0.3333, 0.1667, 0.1826], ["N", 0.5, 0.5, 0.1826], ["N", 0.6667, 0.8333, 0.1826], ["N", 0.5, 0.0, 0.1826], ["N", 0.6667, 0.3333, 0.1826], ["N", 0.8333, 0.6667, 0.1826], ["N", 0.8333, 0.1667, 0.1826], ["Ga", 0.0, 0.5, 0.225], ["Ga", 0.1667, 0.8333, 0.225], ["Ga", 0.0, 0.0, 0.225], ["Ga", 0.1667, 0.3333, 0.225], ["Ga", 0.3333, 0.6667, 0.225], ["Ga", 0.3333, 0.1667, 0.225], ["Ga", 0.5, 0.5, 0.225], ["Ga", 0.6667, 0.8333, 0.225], ["Ga", 0.5, 0.0, 0.225], ["Ga", 0.6667, 0.3333, 0.225], ["Ga", 0.8333, 0.6667, 0.225], ["Ga", 0.8333, 0.1667, 0.225], ["N", 0.1667, 0.6667, 0.2389], ["N", 0.3333, 1.0, 0.2389], ["N", 0.1667, 0.1667, 0.2389], ["N", 0.3333, 0.5, 0.2389], ["N", 0.5, 0.8333, 0.2389], ["N", 0.5, 0.3333, 0.2389], ["N", 0.6667, 0.6667, 0.2389], ["N", 0.8333, 1.0, 0.2389], ["N", 0.6667, 0.1667, 0.2389], ["N", 0.8333, 0.5, 0.2389], ["N", 0.0, 0.8333, 0.2389], ["N", 1.0, 0.3333, 0.2389], ["H", 0.3333, 1.0, 0.261], ["H", 0.1667, 0.1667, 0.261], ["H", 0.3333, 0.5, 0.261], ["H", 0.5, 0.8333, 0.261], ["H", 0.6667, 0.6667, 0.261], ["H", 0.6667, 0.1667, 0.261], ["H", 0.8333, 0.5, 0.261], ["H", 0.0, 0.8333, 0.261], ["H", 1.0, 0.3333, 0.261], ["O", 0.2745, 0.9583, 0.6958], ["O", 0.8443, 0.6762, 0.9601], ["O", 0.9902, 0.8714, 0.6937], ["Ta", 0.3798, 0.8803, 0.7182], ["O", 0.3595, 0.1748, 0.8615], ["O", 0.0887, 0.6128, 0.7736], ["Sr", 0.1437, 0.651, 0.8751], ["O", 0.4587, 0.8153, 0.8143], ["O", 0.9187, 0.8615, 0.8367], ["Ta", 0.8675, 0.4841, 0.9271], ["O", 0.1994, 0.8753, 0.8512], ["Ta", 0.8475, 0.3595, 0.7178], ["O", 0.5405, 0.0233, 0.6465], ["O", 0.171, 0.9688, 0.9129], ["Ta", 0.9193, 0.0501, 0.8438], ["O", 0.9401, 0.076, 0.8029], ["O", 0.3991, 0.8197, 0.7551], ["O", 0.19, 0.3635, 0.6488], ["O", 0.2032, 0.9245, 0.7501], ["Ta", 0.8564, 0.043, 0.7387], ["O", 0.2878, 0.1649, 0.6475], ["O", 0.6901, 0.6712, 0.6939], ["O", 0.755, 0.2803, 0.9151], ["O", 0.9736, 0.4606, 0.9002], ["O", 0.9671, 0.2446, 0.8549], ["O", 0.8162, 0.5732, 0.8087], ["Ta", 0.7619, 0.6987, 0.8242], ["O", 0.9621, 0.4784, 0.9599], ["Ta", 0.0858, 0.376, 0.8257], ["O", 0.6484, 0.9913, 0.9101], ["O", 0.3353, 0.837, 0.9075], ["O", 0.4322, 0.6047, 0.7716], ["O", 0.7231, 0.1945, 0.6957], ["O", 0.2189, 0.1599, 0.6989], ["O", 0.4621, 0.0887, 0.7321], ["O", 0.0296, 0.4492, 0.7049], ["Ta", 0.1384, 0.1626, 0.7891], ["O", 0.3414, 0.637, 0.9596], ["Ta", 0.821, 0.8286, 0.674], ["Ta", 0.9257, 0.493, 0.7921], ["O", 0.8008, 0.6718, 0.6477], ["O", 0.021, 0.0579, 0.7529], ["O", 0.5368, 0.9121, 0.6995], ["O", 0.1697, 0.8464, 0.9596], ["O", 0.0003, 0.9728, 0.9606], ["O", 0.1693, 0.2261, 0.8306], ["O", 0.2955, 0.2144, 0.762], ["O", 0.69, 0.9352, 0.7574], ["O", 0.623, 0.6214, 0.8511], ["O", 0.8291, 0.8087, 0.914], ["Ta", 0.1897, 0.5421, 0.6725], ["O", 0.8012, 0.1395, 0.9605], ["O", 0.8937, 0.2219, 0.7384], ["O", 0.2467, 0.5061, 0.8441], ["Ta", 0.501, 0.31, 0.9358], ["O", 0.9888, 0.9742, 0.6465], ["Sr", 0.5264, 0.8089, 0.8728], ["Ta", 0.6731, 0.6681, 0.935], ["O", 0.8158, 0.9834, 0.6984], ["O", 0.2568, 0.6962, 0.7014], ["O", 0.5169, 0.6351, 0.9127], ["O", 0.0382, 0.5313, 0.8288], ["O", 0.6672, 0.3765, 0.6459], ["O", 0.0468, 0.0549, 0.874], ["O", 0.1892, 0.0346, 0.808], ["Ta", 0.331, 0.4948, 0.9353], ["O", 0.6949, 0.8712, 0.6495], ["O", 0.1876, 0.3448, 0.9581], ["O", 0.8234, 0.4156, 0.7546], ["O", 0.4801, 0.4713, 0.6485], ["O", 0.6519, 0.3178, 0.9617], ["Ta", 0.6841, 0.0442, 0.6702], ["O", 0.5138, 0.4904, 0.9606], ["O", 0.9807, 0.68, 0.9146], ["O", 0.8336, 0.1589, 0.6461], ["Sr", 0.2195, 0.5159, 0.7468], ["O", 0.1655, 0.861, 0.6447], ["Ta", 0.6542, 0.1142, 0.9355], ["Ta", 0.3241, 0.3353, 0.6749], ["O", 0.0434, 0.5155, 0.648], ["O", 0.4805, 0.14, 0.9174], ["Sr", 0.9956, 0.259, 0.9103], ["Ta", 0.1536, 0.9834, 0.6696], ["Ta", 0.3215, 0.9563, 0.9311], ["O", 0.3597, 0.1817, 0.9615], ["O", 0.1591, 0.3472, 0.7874], ["Ta", 0.2966, 0.0927, 0.7332], ["O", 0.2812, 0.4532, 0.6972], ["O", 0.6887, 0.7598, 0.7959], ["O", 0.4907, 0.3688, 0.6953], ["O", 0.6786, 0.4886, 0.9198], ["Sr", 0.2458, 0.8384, 0.7979], ["Ta", 0.9992, 0.8467, 0.9331], ["Ta", 0.191, 0.0383, 0.8509], ["O", 0.9175, 0.3236, 0.7987], ["Sr", 0.3908, 0.4099, 0.862], ["O", 0.783, 0.4722, 0.6984], ["Ta", 0.6595, 0.4928, 0.6742], ["Ta", 0.533, 0.784, 0.7816], ["O", 0.479, 0.9927, 0.9605], ["O", 0.6621, 0.7857, 0.962], ["O", 0.3308, 0.6588, 0.6473], ["O", 0.7391, 0.9623, 0.8528], ["O", 0.3823, 0.354, 0.915], ["O", 0.2266, 0.4812, 0.9043]]}, "definitions": "The barrier for holes is the channel's valence edge less the insulator's, and that for electrons is the insulator's conduction edge less the channel's. By our own rule, the glass's valence edge passes over one filled level for every 20 anions, which in oxides usually puts it 0.2 to 0.7 eV under the highest, and with nitrogen can put it further. Its conduction edge passes over up to as many empty levels that are spread over fewer than ten atoms.", "run_times": ["r²SCAN and HSE06 on the channel's crystal (4 atoms): 11 s on 16 vCPUs (Intel Xeon).", "melt, quench and vibrations of the glass with PET-MAD, 6 runs (96 atoms): 1,939 to 2,238 s each on 4 vCPUs (AMD EPYC).", "r²SCAN relaxation of the glass in the DFT code, 6 runs (96 atoms): 175 to 608 s each on 16 vCPUs (AMD EPYC, Intel Xeon).", "levels of the glass in the DFT code, once with HSE06 and twice with dielectric-dependent PBE0, 6 runs (96 atoms): 215 to 542 s each on 16 vCPUs (AMD EPYC, Intel Xeon).", "melt and quench of the insulator on the channel with PET-MAD, 10 runs (273 atoms): 1,073 to 4,986 s each on 16 vCPUs (AMD EPYC).", "r²SCAN relaxation of the stack in the DFT code, 10 runs (363 atoms): 387 to 642 s each on 16 vCPUs (AMD EPYC, Intel Xeon)."]}